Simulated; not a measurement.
{"formula": "Zn2SnO4", "space_group": "P4_122", "property": "a dopant's or impurity's charge states, levels and formation energy", "of": {"defect": "Er on Zn's site", "site": ["Zn", "4c", 0.2538, 0.2538, 0.375]}, "series": ["Guests on Zn's site in Zn2SnO4 (P4_122)", "Er on Zn's site in different crystals"], "results": {"r²SCAN": {"method": {"name": "r²SCAN supercell at one k-point, searched from several starting structures in PBEsol, corrected for its size, and set against HSE06's band edges, with the energies of the states that are stable or nearly so from a larger supercell of 280 atoms, with the 4f electrons of Er held in the core, as many as Er³⁺ has", "program": "VASP 6.6.1 for the supercells and the alignment of the band edges, and our DFT code for the host's permittivities, gap in HSE06 and competing phases, with our own scripts for the search, the relaxations and the size correction", "known_error": "As it's run here, 16 levels of single donors were 0.12 eV from measured ones on average, or 39% of their mean depth. It gave no value for 4 more, which may be the harder ones. The tests of the method as it's run here weren't blind: the calculation, and our rules for which values count, were refined after results on those cases had been seen, though nothing was fitted to them. With earlier builds and no larger supercell, a blind test missed our pass mark on 20 donors, whose depths were 0.15 eV from measured ones on average (75% of the mean depth). Any level at which the 4f shell of Er gains or loses an electron is missing, and so is any charge that needs one. Formation energies were checked only for 8 interstitial 3d metals in Si, and were 0.43 eV (16%) from measured ones on average, and mostly too low.", "formation_energies": "They are VASP's, all raised by 0.30 eV, which is our DFT code's difference from it on single points at a charge of +1, each with its own elements. That is because VASP's PAW files here are lighter. The codes' difference can change with the guest's valence and bonds, so at another charge most of that shift may not apply."}, "values": {"host_band_gap_in_HSE06_eV": 3.27, "stable_charges": [1, 0], "further_charges_may_be_stable": true, "transition_levels": [{"charges": "+1/0", "rests_on": "a hydrogen-like model with r²SCAN's band mass", "above_valence_band_eV": 3.24, "below_conduction_band_eV": 0.03, "kind": "shallow donor"}], "formation_energy_with_fermi_level_at_valence_band_top_eV": {"+1": -1.86, "0": 1.38}, "formation_energy_with_fermi_level_in_mid_gap_eV": -0.22, "growth_for_these_energies": {"favours_the_defect": "most", "chemical_potentials_from_elements_at_0_K_eV": {"Er": -5.7, "Zn": -0.48}, "in_equilibrium_with": ["the phases into which the crystal would decompose, in its place", "elemental Sn", "solid ZnO from the Materials Project", "solid SnO₂ from the Materials Project", "solid Er₂Sn₂O₇ from the Materials Project"]}}, "bader_charges": {"method": "Bader's partition of r²SCAN's density in our DFT code, on VASP's structures and spins, in units of e. They are usually much smaller than formal charges.", "by_the_cell's_charge": {"+1": {"guest": 2.18, "atom_that_it_replaces": 1.35, "nearest_neighbours": [{"element": "O", "count": 4, "mean_charge": -1.35, "in_the_perfect_crystal": -1.31}]}}}, "second_code": {"method": "Our DFT code repeated the stable states in r²SCAN as single points on VASP's structures and spins, with its own PAW files and its own energies of the elements. It then searched each for a lower electronic state, with the spin free and the atoms held. The structures, the band edges, any change in a larger supercell and any hydrogen-like estimate are taken from the first calculation, so those aren't checked.", "formation_energy_from_the_elements_in_mid_gap": {"VASP_eV": -5.75, "dft_eV": -5.45, "difference_as_percent": 5.2}, "search_by_charge": {"+1": "It found no state more than 0.05 eV lower."}}}, "HSE06": {"method": {"name": "HSE06 supercell at one k-point, with the atoms relaxed from where r²SCAN left them after a search in PBEsol, and corrected for its size, with r²SCAN's changes of energy in a larger supercell of 280 atoms, with the 4f electrons of Er held in the core, as many as Er³⁺ has", "program": "Our DFT code, after the semilocal runs in VASP 6.6.1, with our own scripts for the search, the relaxations and the size correction", "known_error": "As it's run here, 19 levels of single donors were 0.10 eV from measured ones on average, or 32% of their mean depth. It gave no value for 1 more, which may be the harder ones. The tests of the method as it's run here weren't blind: the calculation, and our rules for which values count, were refined after results on those cases had been seen, though nothing was fitted to them. With an earlier build of VASP, no larger supercell and the atoms held, a blind test missed our pass mark on 20 donors, whose depths were 0.13 eV from measured ones on average (59% of the mean depth). Any level at which the 4f shell of Er gains or loses an electron is missing, and so is any charge that needs one."}, "values": {"host_band_gap_eV": 3.31, "stable_charges": [1, 0], "further_charges_may_be_stable": true, "transition_levels": [{"charges": "+1/0", "rests_on": "a hydrogen-like model with r²SCAN's band mass", "above_valence_band_eV": 3.28, "below_conduction_band_eV": 0.03, "kind": "shallow donor"}]}}, "DD-RSH-CAM": {"method": {"name": "DD-RSH-CAM supercell at one k-point, with the atoms relaxed from where r²SCAN left them after a search in PBEsol, and corrected for its size, with r²SCAN's changes of energy in a larger supercell of 280 atoms, with the 4f electrons of Er held in the core, as many as Er³⁺ has", "program": "Our DFT code, after the semilocal runs in VASP 6.6.1, with our own scripts for the search, the relaxations and the size correction", "known_error": "As it's run here, 20 levels of single donors were 0.15 eV from measured ones on average, or 50% of their mean depth, and mostly too deep. The tests of the method as it's run here weren't blind: the calculation, and our rules for which values count, were refined after results on those cases had been seen, though nothing was fitted to them. With an earlier build of VASP, no larger supercell and the atoms held, a blind test missed our pass mark on 17 donors, whose depths were 0.19 eV from measured ones on average (79% of the mean depth). Any level at which the 4f shell of Er gains or loses an electron is missing, and so is any charge that needs one."}, "values": {"host_band_gap_eV": 4.78, "stable_charges": [1, 0], "further_charges_may_be_stable": true, "transition_levels": [{"charges": "+1/0", "rests_on": "a hydrogen-like model with r²SCAN's band mass", "above_valence_band_eV": 4.75, "below_conduction_band_eV": 0.03, "kind": "shallow donor"}]}}}, "agreement": "The functionals r²SCAN, HSE06 and DD-RSH-CAM agree that this defect can turn positive (a donor level), and that it is stable at a charge of +1 and 0. A level counts here however deep it is, and needn't dope the crystal. Further charges may be stable in each. The one level that can be compared is (+1/0): r²SCAN, HSE06 and DD-RSH-CAM make it shallow by the same hydrogen-like model, and differ by under 1% of the gap. These results aren't independent: the hybrids start from r²SCAN's structures and spins, or from each other's, and try no other charge, and r²SCAN takes HSE06's band edges.", "formation_energy_from_the_elements_in_mid_gap": {"about": "The guest comes from its element at 0 K, and any atom that it replaces returns to its own, so no compound limits their chemical potentials. The Fermi level is in the middle of HSE06's gap, and each method has its own lowest charge there. The elements have r²SCAN's structures and magnetic orders in each method, but for weak moments and moves worth under 0.05 eV, and any change that r²SCAN found in a larger supercell is added in each. Unless it's noted otherwise, the r²SCAN and rev-vdW-DF2 values are VASP's, shifted by our DFT code's difference from it on single points in r²SCAN. The HSE06 value comes from the same code and supercells as its levels, with no dispersion forces. The rev-vdW-DF2 value comes from single points in VASP on r²SCAN's structures and spins, at each charge within 0.5 eV of the lowest in r²SCAN. HSE06's and rev-vdW-DF2's formation energies haven't been checked against measurements. The shift of VASP's values is 0.30 eV upwards. The 4f electrons of Er are held in the core, in the metal too, which may move all these values alike by some tenths of an eV.", "r²SCAN": {"program": "VASP, shifted towards our DFT code", "charge": 1, "energy_eV": -5.45}, "HSE06": {"program": "our DFT code", "charge": 1, "energy_eV": -5.29, "by_charge_with_fermi_level_at_valence_band_top_eV": {"+1": -6.94}}, "rev-vdW-DF2": {"program": "VASP, shifted towards our DFT code", "charge": 1, "energy_eV": -5.05}, "agreement": {"on_the_sign": "they agree", "spread_eV": 0.4, "spread_as_percent_of_the_mean_size": 8}}, "explaining_quantities": {"about": "These are for the first supercell, and the charges that came out stable, except those whose energy is only an estimate. Each functional relaxes from the last one's structure, and stops once it's predicted to gain under 8 meV more (16 in r²SCAN, after its first step), so distances may be a few hundredths of an Å off its own minimum, or still the last one's. One k-point can split bonds that should be equal, by as much as 6% for a soft centre in a narrow gap, and so a splitting of that size doesn't show a real distortion. A guest's move off its site may be false too. Orbitals are Kohn–Sham ones at the supercell's one k-point, which misses the band edges, and count from that functional's own valence-band top with no correction for the cell's charge, so they aren't transition levels. The nearest atoms needn't all be bonded.", "host_band_edges_on_r²SCAN's_structure_with_the_mean_potentials_aligned": {"r²SCAN": {"valence_band_top_eV": 0.0, "conduction_band_bottom_eV": 2.01}, "HSE06": {"valence_band_top_eV": -0.96, "conduction_band_bottom_eV": 2.31}}, "host_static_permittivity_in_r²SCAN_principal_values": [10.9, 10.9, 10.9], "r²SCAN": {"moments_and_shares": "within VASP's atomic spheres", "nearest_atoms_of_the_replaced_atom_Å": {"O": [1.97, 1.97, 2.01, 2.02]}, "by_charge": {"+1": {"nearest_atoms_Å": {"O": [2.08, 2.08, 2.11, 2.12]}, "guest_off_its_site_Å": 0.01, "largest_move_of_a_host_atom_Å": 0.12, "the_cell's_moment_μB": 0, "highest_filled_orbital": {"eV": -0.08, "percent_on_the_guest": 0}, "lowest_empty_orbital": {"eV": 2.72, "percent_on_the_guest": 1}}}}, "HSE06": {"moments_and_shares": "Hirshfeld's and Voronoi's, in our DFT code", "nearest_atoms_of_the_replaced_atom_Å": {"O": [1.98, 1.98, 2.02, 2.02]}, "by_charge": {"+1": {"nearest_atoms_Å": {"O": [2.1, 2.1, 2.13, 2.13]}, "guest_off_its_site_Å": 0.01, "largest_move_of_a_host_atom_Å": 0.13, "the_cell's_moment_μB": 0, "highest_filled_orbital": {"eV": -0.08, "percent_on_the_guest": 0}, "lowest_empty_orbital": {"eV": 4.02, "percent_on_the_guest": 1}}}}, "DD-RSH-CAM": {"moments_and_shares": "Hirshfeld's and Voronoi's, in our DFT code", "nearest_atoms_of_the_replaced_atom_Å": {"O": [1.99, 1.99, 2.03, 2.03]}, "by_charge": {"+1": {"nearest_atoms_Å": {"O": [2.1, 2.11, 2.13, 2.14]}, "guest_off_its_site_Å": 0.01, "largest_move_of_a_host_atom_Å": 0.13, "the_cell's_moment_μB": 0, "highest_filled_orbital": {"eV": -0.07, "percent_on_the_guest": 0}, "lowest_empty_orbital": {"eV": 5.51, "percent_on_the_guest": 1}}}}}, "structure": {"host": {"relaxed_in": "r²SCAN", "relaxed_by": "our DFT code", "cell": {"a": 6.133, "c": 8.615}, "sites": [["Zn", "4a", 0, 0.225, 0], ["Zn", "4c", 0.2538, 0.2538, 0.375], ["Sn", "4b", 0.5, 0.2339, 0], ["O", "8d", 0.0103, 0.2554, 0.7561], ["O", "8d", 0.2574, 0.4776, 0.9901]], "starting_structure": "a calculated one from the Alexandria database"}, "defect_in_r²SCAN": {"supercell_vectors_Å": [[6.133, 6.133, -8.615], [6.133, -6.133, -8.615], [-6.133, 6.133, -8.615]], "the_16_nearest_atoms_from_the_guest_by_charge_Å": {"+1": [["O", 0.01, -1.71, 1.18], ["O", -1.71, 0.0, -1.19], ["O", 0.02, 1.71, 1.22], ["O", 1.73, 0.01, -1.23], ["O", 2.97, 1.63, 0.97], ["O", 1.63, 2.97, -0.98], ["O", -1.61, 2.97, -1.03], ["O", 2.98, -1.61, 1.02], ["Zn", -1.58, -3.0, 1.1], ["Zn", -3.0, -1.58, -1.1], ["O", -1.47, 0.02, 3.25], ["O", 0.03, -1.48, -3.25], ["O", 0.04, 1.37, -3.31], ["O", 1.37, 0.04, 3.31], ["Sn", -3.06, 1.53, -1.11], ["Sn", 1.54, -3.06, 1.1]]}}}, "notes": {"on all the methods": ["Charges from +1 to −1 were calculated, in a supercell of 112 atoms whose images lie 12.2 Å apart. There, at one mean-value k-point, away from Γ, VASP relaxed 26 defect structures with PBEsol, and then, with r²SCAN, the best at each charge that the defect held. A relaxation stops, often at its first step in the second functional, once it is predicted to gain under 4 meV more in the first or 8 meV in the second (16 after its first step), and that gain is counted. One that runs out of steps may have up to 50 meV left. The size correction (after Kumagai and Oba) uses a static permittivity of 10.9. Of the structures in PBEsol, 4 began from random distortions on the reported site, at a charge of +1. Where PBEsol left other forms near the best there, the lowest few were relaxed in r²SCAN too. That stage found no clearly lower state that is counted. Each of two sites of Zn had its own search through the charges. The numbers here are for the site Zn2, on which the defect costs least in r²SCAN, to within 0.05 eV, at a charge of +1.", "The 4f electrons of Er are held in the core, so any band edge, level or trapping that they would bring is left out. At a charge of −1 the extra electrons spread widely from each of the search's usual starting structures that settled in PBEsol, whose conduction band lies too low. So three distorted starting structures were relaxed again at a k-point where that band lies 0.85 eV higher. None gave a settled structure with those electrons localised in the gap. A DX centre isn't ruled out.", "The levels on the other site are only for information, and are from r²SCAN's energies in the first supercell, counted from HSE06's valence-band top. On Zn1 it costs 0.12 eV more in mid-gap, and has (+1/0) shallow, about 0.028 eV from the conduction-band bottom by a hydrogen-like model.", "Only the nearest neighbours are listed, so longer bonds may be left out.", "An element's sites are numbered in the order in which the structure lists them.", "Every value leaves out spin–orbit coupling, which in r²SCAN hardly changes the host's gap.", "The host was relaxed with its symmetry kept. On a coarser k-mesh that both codes took, VASP's gap with the supercell's PAW files differs from our DFT code's in HSE06 by −0.052 eV (−1.6%), and in DD-RSH-CAM by −0.070 eV (−1.5%). The conduction-band bottom is set by our DFT code's gap, so depths below it from VASP's cells would change by as much against VASP's own.", "DD-RSH-CAM's share of exact exchange comes from the electronic permittivity in r²SCAN, and wasn't made self-consistent. Fitted to the screening in the random-phase approximation on r²SCAN's bands, its inverse range is 1.46 Å⁻¹.", "The search can still miss a lower structure. In 91 settled defects of a random sample, twelve further random starting structures at each charge that they held lowered the least energy at some Fermi level by over 0.1 eV in 11, in r²SCAN's first supercell. The median of those falls was 0.4 eV (17% of the gap), and the largest 1.9 eV. Counting unstable charges too, 27 of 424 states fell by over 0.1 eV. This record's values include no such further random structures.", "To scale any error here, 0.1 eV is 3.1% of this crystal's gap in HSE06. The tests and other runs of ours that the methods' notes cite mostly used earlier builds of the programs."], "on r²SCAN": ["Aligned by the mean electrostatic potential, HSE06's valence-band top lies 0.96 eV below r²SCAN's, and its conduction-band bottom 0.30 eV above r²SCAN's, whose gap is 2.01 eV with the supercell's settings. Unless it is said below, a deep level stays put while those edges move, so its depth changes by that edge's shift.", "With r²SCAN, VASP also relaxed the states that are stable or nearly so in a larger supercell, of 280 atoms whose images lie 16.2 Å apart, and corrected them likewise. That changed their energies by −0.02 eV at +1. The results include those changes, while the structures are the first cell's. Any other charge takes the change of the nearest one that was repeated. Counting from the valence-band top, the first cell alone gave (+1/0) shallow, about 0.028 eV from the conduction-band bottom by a hydrogen-like model.", "The level (+1/0) is shallow: no deeper state of its electron was found by a search that began in PBEsol, and a hydrogen-like model with a calculated band mass of 0.25 free-electron masses binds it by roughly 0.028 eV.", "At a charge of +1, it has 4 O at 2.08 to 2.12 Å, where Zn had 4 O at 1.97 to 2.02 Å.", "These energies put the crystal 7 meV per atom above its competing phases of other formulas, which is within the functional's error, so it is taken as level with them, which narrows the chemical potentials' range or fixes them.", "O₂ is taken as no richer than at 1000 K and 1 bar, and all else is at 0 K. With the Fermi level less than 1.86 eV above the valence-band top its energy is below zero, so it would form until it had pushed the Fermi level back.", "HSE06 often makes so wide a gap too narrow, by a few tenths of an eV or, in the widest, by over 2 eV, so levels may lie further from one edge or both than is given, and one just inside the true gap may be missed. The edges' error also passes into the formation energies of charged states, and of those with a shallow or localised carrier.", "The chemical potentials rest on energies at 0 K in r²SCAN, by our DFT code, of the elements, the host and any competing phases, each relaxed within its symmetry and searched for lower magnetic states in small cells. Those phases were picked from lists of known and predicted crystals by earlier calculations and learned potentials' estimates, so one may have been missed. Unmeasured cells that seem to be only the host with a little of the guest weren't counted.", "In our DFT code's runs too the 4f electrons of Er were held in the core, which can put a potential that is counted from the metal some tenths of an eV off."], "on HSE06": ["Our DFT code then relaxed the perfect cell and two of the defect's structures in HSE06, on the same lattice. The perfect cell's atoms moved by up to 0.02 Å, which gained 0.13 eV, and the defect's structures were given the same moves beforehand. The valence-band top and the gap of 3.31 eV are HSE06's by our DFT code for the crystal's own cell, whose atoms were relaxed likewise, but on a k-mesh and with its symmetry kept. That widened the gap by 0.04 eV.", "At each structure's end our DFT code searched for a lower electronic state, with the net spin free. The atoms were held in that search, so it can miss a state that is lower only once they have moved. For the states that count it found none more than 0.03 eV lower.", "With r²SCAN, VASP also relaxed the states that are stable or nearly so in a larger supercell, of 280 atoms whose images lie 16.2 Å apart, and corrected them likewise. That changed their energies by −0.02 eV at +1. HSE06 wasn't run in that cell, and its energies at those charges are given the same changes. Any other charge takes the change of the nearest one that was repeated.", "As the Fermi level rises through the gap, the defect's charge goes from +1 to 0. (+1/0) is shallow: no deeper state of its electron was found, and a hydrogen-like model with a calculated band mass of 0.25 free-electron masses binds it by roughly 0.028 eV. No negative state was found to be stable in the gap.", "Counting from the valence-band top, the study from r²SCAN's energies, in HSE06's gap of 3.27 eV on r²SCAN's structure, has (+1/0) shallow, about 0.028 eV from the conduction-band bottom by a hydrogen-like model.", "At a charge of +1, it has 4 O at 2.10 to 2.13 Å, where Zn had 4 O at 1.98 to 2.02 Å.", "In HSE06 some of the charge is in a band at a charge of 0, so that state is left out.", "The defect's own relaxation in HSE06 gained 0.02 eV at +1.", "These further numbers aren't settled. A state at a charge of 0 isn't counted, since some of the charge is in a band. If it is counted, then by HSE06's own states, at +1 and 0, (+1/0) lies 0.49 eV inside the conduction band. The energy of so spread an electron depends on the cell. At its one k-point, the perfect crystal's lowest empty level lies 0.71 eV above the conduction-band bottom, and the electron gains up to 0.10 eV by exchange with itself.", "A shallow level's depth isn't the hybrid's own, since the model takes the mass and permittivity that the study in r²SCAN used. HSE06 often makes so wide a gap too narrow, by a few tenths of an eV or, in the widest, by over 2 eV, so levels may lie further from one edge or both than is given, and one just inside the true gap may be missed."], "on DD-RSH-CAM": ["Our DFT code then relaxed the perfect cell and two of the defect's structures in DD-RSH-CAM, on the same lattice. The perfect cell's atoms moved by up to 0.04 Å, which gained 0.55 eV, and the defect's structures were given the same moves beforehand. The valence-band top and the gap of 4.78 eV are DD-RSH-CAM's by our DFT code for the crystal's own cell, whose atoms were relaxed likewise, but on a k-mesh and with its symmetry kept. That widened the gap by 0.08 eV. DD-RSH-CAM's share of exact exchange falls from 100% at short range to 24% at long range, which is the inverse of the crystal's electronic permittivity, and is half way between at 0.3 Å.", "At each structure's end our DFT code searched for a lower electronic state, with the net spin free. The atoms were held in that search, so it can miss a state that is lower only once they have moved. For the states that count it found none more than 0.03 eV lower.", "With r²SCAN, VASP also relaxed the states that are stable or nearly so in a larger supercell, of 280 atoms whose images lie 16.2 Å apart, and corrected them likewise. That changed their energies by −0.02 eV at +1. DD-RSH-CAM wasn't run in that cell, and its energies at those charges are given the same changes. Any other charge takes the change of the nearest one that was repeated.", "As the Fermi level rises through the gap, the defect's charge goes from +1 to 0. (+1/0) is shallow: no deeper state of its electron was found, and a hydrogen-like model with a calculated band mass of 0.25 free-electron masses binds it by roughly 0.028 eV. No negative state was found to be stable in the gap.", "Counting from the valence-band top, the study from r²SCAN's energies, in HSE06's gap of 3.3 eV, has (+1/0) shallow, about 0.028 eV from the conduction-band bottom by a hydrogen-like model.", "At a charge of +1, it has 4 O at 2.10 to 2.14 Å, where Zn had 4 O at 1.99 to 2.04 Å.", "In DD-RSH-CAM some of the charge is in a band at a charge of 0, so that state is left out.", "The defect's own relaxation in DD-RSH-CAM gained 0.03 eV at +1.", "These further numbers aren't settled. A state at a charge of 0 isn't counted, since some of the charge is in a band. If it is counted, then by DD-RSH-CAM's own states, at +1 and 0, (+1/0) lies 0.21 eV inside the conduction band. The energy of so spread an electron depends on the cell. At its one k-point, the perfect crystal's lowest empty level lies 0.74 eV above the conduction-band bottom, and the electron gains up to 0.40 eV by exchange with itself.", "A shallow level's depth isn't the hybrid's own, since the model takes the mass and permittivity that the study in r²SCAN used. In our tests on oxides of Zn, Cd or main-group metals, DD-RSH-CAM's gap was usually wider than the measured one, in nine of them by 0.7 eV on average. So this gap may be too wide, and levels may lie nearer one edge or both than is given."]}, "run_times": ["HSE06 single point, with a search for lower states, in our DFT code (112 atoms): 18 s on one H100.", "HSE06 relaxation, with a search for lower states, in our DFT code (112 atoms): 21 s on one H200.", "HSE06 band edges of the host in our DFT code (28 atoms): 30 s on 16 vCPUs (AMD EPYC).", "HSE06 relaxation of the host's own cell in our DFT code (28 atoms): 87 s on 8 vCPUs (AMD EPYC).", "HSE06 band edges of the host in our DFT code (28 atoms): 61 s on 8 vCPUs (AMD EPYC).", "HSE06 relaxation, with a search for lower states, in our DFT code, 2 runs (112 atoms): 851 to 865 s each on 16 vCPUs (Intel Xeon).", "DD-RSH-CAM single point, with a search for lower states, in our DFT code (112 atoms): 419 s on 16 vCPUs (AMD EPYC).", "DD-RSH-CAM relaxation, with a search for lower states, in our DFT code, 3 runs (112 atoms): 544 to 1,476 s each on 16 vCPUs (AMD EPYC, Intel Xeon).", "DD-RSH-CAM band edges of the host in our DFT code (28 atoms): 41 s on 16 vCPUs (AMD EPYC).", "DD-RSH-CAM relaxation of the host's own cell in our DFT code (28 atoms): 169 s on 8 vCPUs (Intel Xeon).", "DD-RSH-CAM band edges of the host in our DFT code (28 atoms): 123 s on 8 vCPUs (AMD EPYC).", "HSE06 single point of a reference in our DFT code, 2 runs (2 atoms): 28 to 30 s each on 8 vCPUs (AMD EPYC).", "r²SCAN single point, with a search for lower states, in our DFT code, 2 runs (112 atoms): 63 to 93 s each on 16 vCPUs (Intel Xeon).", "r²SCAN single point of a reference in our DFT code, 2 runs (2 atoms): 5 to 6 s each on 8 vCPUs (AMD EPYC)."]}